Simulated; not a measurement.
{"formula": "MnCrSbF6", "space_group": "C2/c", "property": "magnetic ordering temperature, exchange couplings and magnons", "method": {"name": "r²SCAN+U (U = 1.7 eV on Mn and 1 eV on Cr) fit to collinear orders' energies, with a classical Monte Carlo", "program": "The DFT code and UppASD 6.0.2", "known_error": "On oxides and fluorides with a U it was mostly too low, and came within a quarter of the measured ordering temperature for 7 of 9 in our first test but only 1 of 11 in a second, where it gave 0.1 to 2 times the measured one, and it was far too high for a ferromagnetic iodide."}, "notes": ["The couplings are from the energies of collinear orders, with the relaxed crystal held. 54 runs were made, in cells of up to 72 atoms. The k-meshes have 12 to 20 points.", "The Curie–Weiss temperature is much rougher than an ordering temperature, and can have the wrong sign where couplings compete.", "With a U the couplings and magnons may still be too strong. Classical spins order too low, which can hide that in the temperature.", "The values leave out spin–orbit coupling.", "The remaining notes are on the crystal's structure and ground state.", "In our tests on five chlorides and bromides, the gap in r²SCAN with a U was up to 1.5 eV too narrow. We have tested no fluoride, whose gap may be several eV too narrow.", "r²SCAN+U can choose the wrong magnetic order, or give one to a crystal that really has none.", "With a U, an order of the d orbitals can distort a crystal far more than it really does."], "caution": "Some of these results are doubtful; see the notes after them.", "values": {"neel_temperature_K": null}, "structure": {"cell": {"a": 6.054, "b": 9.086, "c": 10.884, "beta": 101.6}, "sites": [["Mn", "4e", 0, 0.3408, 0.25], ["Cr", "4e", 0, 0.6807, 0.25], ["Sb", "4a", 0, 0, 0], ["F", "8f", 0.0865, 0.4794, 0.6512], ["F", "8f", 0.1024, 0.1837, 0.1323], ["F", "8f", 0.1389, 0.1649, 0.654]], "relaxed_in": "r²SCAN+U (U = 1.7 eV on Mn and 1 eV on Cr)", "starting_structure": "a calculated one from the Alexandria database"}, "ground_state": {"method": "r²SCAN+U", "program": "dft", "energy_above_hull_meV_per_atom": 306, "magnetic_order": "antiferromagnetic"}, "notes_on_the_results": {"notes": ["The fit is too poor for any of the figures below to be given as a value. Such a misfit comes from couplings of more than two spins, from orbitals that are filled differently in different orders, or from longer couplings than could be fitted.", "They are fitted to E = −Σ J e·e over pairs of unit vectors, so a positive J favours parallel spins. There are 7 couplings, out to 5.5 Å, which take in those of longer bonds. Of the couplings, 6 are too small to tell from none, and taken as none. The fit has no separate term for 2 bonds within that reach, the shortest at 5.46 Å, so their couplings are either missing or taken in by others. The fit misses the energies by 66 meV per spin, where those energies span 260 meV per spin. The spins are Mn 4.6 and Cr 3.2 μB, by the orders' net moments.", "The chief couplings in meV, each with the first atom's number of such neighbours and how their spins lie: Mn–Mn +28.7 (2 at 5.46 Å, opposed).", "All of one atom's couplings add up to: Mn −57.5, Cr 0.00 meV. In such a sum each counts as positive where it favours this order. In the model, parallel spins lie 29 meV per spin below this order, with the structure held.", "Cooled in UppASD, the model ends in a spiral or canted state, 29 meV per spin below this order. In that state the Mn–Mn pairs at 5.46 Å that are opposed in this order have a mean cosine of +1.00. The gain is under twice what the fit misses its own energies by, so it doesn't show which state is really lower.", "In a classical Monte Carlo (UppASD) it is disordered even at a twenty-fifth of the 222 K of mean field, so no ordering temperature or magnons are given. Its couplings of over a twentieth of the strongest join the spins only into chains. The Curie–Weiss temperature is +149 K for these classical spins.", "With the same couplings, quantum spins that all had one S would have mean-field and Curie–Weiss temperatures (S + 1)/S times as large as these classical ones. But the model's moments differ in size, and if the real spins do too, no such factor holds.", "The remaining notes are on the crystal's structure and ground state.", "The crystal's relaxation began in space group P-31c with 18 atoms in the primitive cell, and didn't keep that symmetry.", "Started from a learned potential's guess instead, DFT relaxes the crystal into another form, with space group C2/c and 16.65 Å³ per atom, which is 9 meV per atom lower.", "Another structure of this formula, one from Alexandria in space group C2/c too but with its atoms arranged differently, lies 9 meV per atom below the crystal."]}, "run_times": {"this_property": ["r²SCAN+U single point, 54 runs (spin-polarised): from 17 s (36 atoms, 20 k-points) to 76 s (72 atoms, 12 k-points) on 16 vCPUs, summing to 33 min.", "UppASD, classical Heisenberg Monte Carlo temperature scan with the model's ground state (8 spins and 4 couplings per cell, supercells of some thousands of spins): 27 s on 16 vCPUs (AMD EPYC).", "Together these used 9.0 vCPU-hours."]}}